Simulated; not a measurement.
{"formula": "TiMnPd14", "space_group": "P4/mmm", "property": "electric field gradients and quadrupole couplings", "method": {"name": "r²SCAN", "program": "our DFT code", "known_error": "In our tests on 74 crystals, none a known magnet or with a U, 83 quadrupole couplings lay typically 10% from the measured ones, but small ones can be far off, and in four salts with nearly degenerate d orbitals Fe's Mössbauer splittings were mostly 1.6 to 3 times too large."}, "notes": ["The gradients are for atoms at rest. Vzz is the tensor's principal value of largest size. A coupling is the size of eQVzz/h, for the isotope's tabulated quadrupole moment Q (Stone, IAEA, INDC(NDS)-0833, 2021). A site's number counts its element's sites in the structure's order.", "The gradients are those of the magnetic state, whose order, uneven filling of the orbitals or slight distortion can give a site a gradient or an asymmetry that the structure's symmetry forbids. Where it makes a site's atoms differ, the largest is given. An NQR line leaves out the hyperfine field of that order, which would split it.", "The remaining notes are on the crystal's structure and ground state.", "r²SCAN can give a metal moments that are too large, or that the real one lacks, and can choose the wrong order."], "caution": "Some of these results are doubtful; see the notes after them.", "values": {"sites": {"Ti": {"Vzz_1e21_V_per_m2": -1.11, "asymmetry": 0.0, "isotope": "49Ti", "quadrupole_coupling_size_MHz": 6.63, "highest_NQR_line_MHz": 1.42}, "Mn": {"Vzz_1e21_V_per_m2": -0.05, "asymmetry": 0.0, "Vzz_axis": "along c", "isotope": "55Mn", "quadrupole_coupling_size_MHz": 0.39, "highest_NQR_line_MHz": 0.117}, "Pd1": {"Vzz_1e21_V_per_m2": -2.81, "asymmetry": 0.0, "isotope": "105Pd", "quadrupole_coupling_size_MHz": 44.8, "highest_NQR_line_MHz": 13.5}, "Pd2": {"Vzz_1e21_V_per_m2": -3.38, "asymmetry": 0.0, "isotope": "105Pd", "quadrupole_coupling_size_MHz": 54.0, "highest_NQR_line_MHz": 16.2}, "Pd3": {"Vzz_1e21_V_per_m2": -0.8, "asymmetry": 0.89, "isotope": "105Pd", "quadrupole_coupling_size_MHz": 12.8, "highest_NQR_line_MHz": 3.44}, "Pd4": {"Vzz_1e21_V_per_m2": 5.6, "asymmetry": 0.58, "isotope": "105Pd", "quadrupole_coupling_size_MHz": 89.3, "highest_NQR_line_MHz": 25.3}, "Pd5": {"Vzz_1e21_V_per_m2": 3.5, "asymmetry": 0.42, "isotope": "105Pd", "quadrupole_coupling_size_MHz": 55.9, "highest_NQR_line_MHz": 16.2}}}, "structure": {"cell": {"a": 5.528, "c": 7.79}, "sites": [["Ti", "1a", 0, 0, 0], ["Mn", "1c", 0.5, 0.5, 0], ["Pd", "1b", 0, 0, 0.5], ["Pd", "1d", 0.5, 0.5, 0.5], ["Pd", "2e", 0, 0.5, 0.5], ["Pd", "2f", 0, 0.5, 0], ["Pd", "8r", 0.248, 0.248, 0.2437]], "relaxed_in": "r²SCAN", "starting_structure": "a calculated one from the Alexandria database"}, "ground_state": {"method": "r²SCAN", "program": "our DFT code", "energy_above_hull_meV_per_atom": 20, "magnetic_order": "ferromagnetic", "kind_of_order_is_decided_in_this_method": false}, "notes_on_the_results": {"notes": ["At Mn, a coarser mesh of k-points changes the gradient by 27%.", "By Löwdin's projections, Mn's d orbitals hold 5.42 electrons, and dxy + dx²−y² − (dxz + dyz)/2 − dz² is −0.01, with z along the axis of Vzz. These counts move charge from anions to cations, so they compare only between sites with like neighbours, and to about 0.03 electron. A positive imbalance makes Vzz more positive, but uneven p orbitals, which aren't counted, often outweigh it.", "The gradient at Pd1, Pd2, Pd3, Pd4 and Pd5 is what is left of large parts that cancel. In our repeats of gradients over 0.3 × 10²¹ V/m² that passed our other checks, our DFT code's and VASP's sizes differed by over a quarter at 3 of 36 sites of Pd and 12 of 55 of Pt.", "At Ti, Pd1, Pd2, Pd3, Pd4 and Pd5, a coarser mesh of k-points may change the gradient by up to a quarter, or by 0.04 × 10²¹ V/m² where it is small.", "Where the asymmetry is near 1, Vzz's sign and axis say little.", "The remaining notes are on the crystal's structure and ground state.", "The magnetic order is undecided, since the lowest states are too close to rank with confidence."]}, "run_times": {"this_property": ["Our DFT code, r²SCAN single point with electric field gradients, 2 runs (16 atoms, spin-polarised): 63 s (392 k-points) and 1.9 min (768 k-points) on 16 vCPUs (Intel Xeon).", "Our DFT code, r²SCAN single point (16 atoms, 1,536 k-points, spin-polarised): 5.4 min on 16 vCPUs (Intel Xeon).", "Together these used 2.2 vCPU-hours."]}}